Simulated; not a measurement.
{"material": "Pnma PtSi(011) on Pnnm Pd₂B(101)", "family": "joints between two conductors", "design": {"substrate": "Pd2B", "film": "PtSi", "fit": 1}, "method": "One abrupt interface between two stoichiometric slabs in vacuum, at 0 K, with the film strained to the substrate. Indices are on the axes of each space group's standard setting. Each crystal was relaxed beforehand in r²SCAN+rVV10 in VASP. The learned potential PET-MAD ranked its faces and endings, and with D3 chose the arrangement, and but for magnetic metals and some other magnets set the film's thinning and inner displacements and each slab's far face, which DFT holds as they are. r²SCAN+rVV10 in our DFT code (PAW, 480 eV, dipole correction) relaxed up to 6 Å on each side of the interface, and the same atoms of each slab alone, for up to three pairs of endings. The values are those of the pair with the highest work of separation less the cost of its two cuts, which is the potential's less what the bare slabs gain in DFT.", "check_against_measurements": {"summary": "The works were compared with published values for 30 pairs. The 6 pairs of solid elements, whose values rest on estimated surface energies, were 0.27 J/m² off (root mean square), but the 24 of a metal on a carbide, nitride or boride, mostly measured as liquid drops and then raised by 28% (the median by which the solid metals' calculated surface energies exceed their liquids' measured surface tensions), were 1.3 J/m² too high on average, and their differences hardly beat predicting none (1.15 against 1.26 J/m²). The work functions of 41 faces, nearly all of elements, were 0.31 eV off, and 0.11 eV too low on average. Works between other compounds, and the distance, are unchecked. About a fifth of the library was added after this comparison: most of its magnets, ordered alloys and semimetals, every crystal of over 24 atoms, and those with Pr, Nd or a noble gas.", "properties": {"work of separation": {"bar": "missed, with an error in a change of 1.18 J/m², against a bar of 0.45 and 1.44 for predicting no change", "least_change_taken_as_resolved": "1.45 J/m²"}, "contact potential": {"bar": "missed, with an error in a change of 0.41 eV, against a bar of 0.30 and 0.82 for predicting no change", "least_change_taken_as_resolved": "0.45 eV"}}}, "warnings": ["Nothing tests how far the two crystals would react in time, or whether this interface could be grown. Other faces, endings or oxygen contents can give very different values."], "substrate": {"formula": "Pd2B", "space_group": "Pnnm", "lattice_lengths_A": [4.702, 5.133, 3.137], "face": "(101)", "cells_in_the_ending": 1, "outer_planes_before_relaxing": "Pd₂, B₂ at 0.7 Å, Pd₂ at 1.3 Å, Pd₂ at 2.6 Å", "on_the_relaxed_bare_face": "each element's outermost atom lies at a depth of 0.0 Å for Pd and 0.4 Å for B", "bare_work_function_eV": 5.19}, "film": {"formula": "PtSi", "space_group": "Pnma", "lattice_lengths_A": [5.611, 3.606, 5.932], "face": "(011)", "cells_in_the_ending": 1, "outer_planes_before_relaxing": "Si₂, Pt₂ at 0.9 Å, Pt₂ at 1.2 Å, Si₂ at 2.1 Å", "on_the_relaxed_bare_face": "each element's outermost atom lies at a depth of 0.0 Å for Si and 1.0 Å for Pt", "note": "The lattice lengths are the unstrained crystal's, and the bare levels the strained film's.", "bare_work_function_eV": 5.01}, "fit": "3 cells of PtSi(011) on 4 of Pd₂B(101), with [100] along [10-1], in 116.0 Å² and 216 atoms; the film is strained by +0.7% and −1.4% in the plane and +0.3% along its normal", "values": {"work_of_separation_J_per_m2": 2.41, "shortest_distance_across_A": 2.05, "contact_potential_eV": -0.18}, "standard_errors": {}, "definitions": {"work_of_separation_J_per_m2": "The energy to part the interface into two relaxed slabs, with the film still strained.", "shortest_distance_across_A": "The shortest distance between an atom of the substrate and one of the film.", "contact_potential_eV": "The film's work function less the substrate's, on the bare faces that join."}, "search": ["the learned potential PET-MAD, with D3's dispersion, relaxed 32 placings, and has a work of separation of 2.49 J/m² for this one", "Pd₂B ends, before relaxing and in one cell of its face, in Pd₂, B₂ at 0.7 Å, Pd₂ at 1.3 Å, Pd₂ at 2.6 Å", "PtSi ends, before relaxing and in one cell of its face, in Si₂, Pt₂ at 0.9 Å, Pt₂ at 1.2 Å, Si₂ at 2.1 Å"], "other_endings": [], "bonding": "shortest distance across 2.05 Å (Si–B, the film's atom first); contacts within 1.17 times their covalent radii and 0.7 Å of both atoms' shortest: Si–B 2.6 per nm² at 2.05–2.26 Å, Si–Pd 7.8 per nm² at 2.28–2.69 Å, Pt–Pd 6.9 per nm² at 2.73–2.96 Å", "structure": {"cell_A": [[0.0, 5.652, 0.0], [-20.53, 0.0, 0.0], [0.0, 0.0, 38.4]], "symbols": "Pd Pd B B Pd Pd Pd Pd B B Pd Pd Pd Pd B B Pd Pd Pd Pd B B Pd Pd Pd Pd B B Pd Pd Pd Pd B B Pd Pd Pd Pd B B Pd Pd Pd Pd B B Pd Pd Pd Pd B B Pd Pd Pd Pd B B Pd Pd Pd Pd B B Pd Pd Pd Pd B B Pd Pd Pd Pd B B Pd Pd Pd Pd B B Pd Pd Pd Pd B B Pd Pd Pd Pd B B Pd Pd Pd Pd B B Pd Pd Pd Pd B B Pd Pd Pd Pd B B Pd Pd Pd Pd B B Pd Pd Si Si Pt Pt Pt Pt Si Si Si Si Pt Pt Pt Pt Si Si Si Si Pt Pt Pt Pt Si Si Si Si Pt Pt Pt Pt Si Si Si Si Pt Pt Pt Pt Si Si Si Si Pt Pt Pt Pt Si Si Si Si Pt Pt Pt Pt Si Si Si Si Pt Pt Pt Pt Si Si Si Si Pt Pt Pt Pt Si Si Si Si Pt Pt Pt Pt Si Si Si Si Pt Pt Pt Pt Si Si Si Si Pt Pt Pt Pt Si Si", "substrate_atoms": 120, "positions_from_the_learned_potential_A": [[-13.58, 0.34, 7.22], [-14.65, 3.16, 7.22], [-15.4, 1.28, 7.58], [-12.83, 4.11, 7.58], [-12.01, 2.33, 8.26], [-11.09, 5.15, 8.26], [-13.58, 4.25, 9.62], [-14.65, 1.42, 9.62], [-15.39, 5.21, 10.22], [-12.84, 2.39, 10.22], [-12.03, 0.57, 10.89], [-11.06, 3.39, 10.89], [-13.63, 2.49, 12.17], [-14.6, 5.32, 12.17], [-15.4, 3.48, 12.83], [-12.83, 0.66, 12.83], [-12.03, 4.47, 13.49], [-11.06, 1.65, 13.49], [-13.57, 0.76, 14.79], [-14.55, 3.55, 14.77], [-15.37, 1.73, 15.42], [-12.78, 4.55, 15.45], [-12.01, 2.74, 16.17], [-10.98, 5.53, 16.09], [-13.61, 4.68, 17.39], [-14.54, 1.74, 17.35], [-15.4, 5.62, 17.99], [-12.9, 2.89, 18.18], [-11.98, 0.96, 18.51], [-10.97, 3.8, 18.68], [-8.45, 0.34, 7.22], [-9.51, 3.16, 7.22], [-10.27, 1.28, 7.58], [-7.7, 4.11, 7.58], [-6.87, 2.33, 8.26], [-5.95, 5.15, 8.26], [-8.45, 4.25, 9.62], [-9.51, 1.42, 9.62], [-10.26, 5.21, 10.22], [-7.71, 2.39, 10.22], [-6.9, 0.57, 10.89], [-5.93, 3.39, 10.89], [-8.5, 2.49, 12.17], [-9.47, 5.32, 12.17], [-10.27, 3.48, 12.83], [-7.7, 0.66, 12.83], [-6.9, 4.47, 13.49], [-5.93, 1.65, 13.49], [-8.49, 0.74, 14.8], [-9.46, 3.55, 14.79], [-10.28, 1.74, 15.47], [-7.7, 4.56, 15.46], [-6.93, 2.7, 16.09], [-5.93, 5.55, 16.11], [-8.48, 4.59, 17.44], [-9.35, 1.78, 17.49], [-10.21, 5.61, 18.08], [-7.59, 2.82, 18.09], [-6.9, 0.9, 18.65], [-5.73, 3.84, 18.46], [-3.32, 0.34, 7.22], [-4.38, 3.16, 7.22], [-5.14, 1.28, 7.58], [-2.57, 4.11, 7.58], [-1.74, 2.33, 8.26], [-0.82, 5.15, 8.26], [-3.31, 4.25, 9.62], [-4.38, 1.42, 9.62], [-5.13, 5.21, 10.22], [-2.57, 2.39, 10.22], [-1.77, 0.57, 10.89], [-0.79, 3.39, 10.89], [-3.36, 2.49, 12.17], [-4.33, 5.32, 12.17], [-5.13, 3.48, 12.83], [-2.57, 0.66, 12.83], [-1.77, 4.47, 13.49], [-0.8, 1.65, 13.49], [-3.38, 0.73, 14.76], [-4.36, 3.58, 14.79], [-5.15, 1.73, 15.43], [-2.55, 4.55, 15.42], [-1.85, 2.69, 16.08], [-0.79, 5.57, 16.06], [-3.36, 4.7, 17.37], [-4.29, 1.8, 17.37], [-5.07, 0.08, 18.13], [-2.67, 2.9, 18.17], [-1.75, 0.99, 18.54], [-0.8, 3.84, 18.4], [-18.71, 0.34, 7.22], [-19.78, 3.16, 7.22], [-0.0, 1.28, 7.58], [-17.96, 4.11, 7.58], [-17.14, 2.33, 8.26], [-16.22, 5.15, 8.26], [-18.71, 4.25, 9.62], [-19.78, 1.42, 9.62], [-20.52, 5.21, 10.22], [-17.97, 2.39, 10.22], [-17.17, 0.57, 10.89], [-16.19, 3.39, 10.89], [-18.76, 2.49, 12.17], [-19.73, 5.32, 12.17], [0.0, 3.48, 12.83], [-17.96, 0.66, 12.83], [-17.17, 4.47, 13.49], [-16.2, 1.65, 13.49], [-18.79, 0.75, 14.78], [-19.77, 3.58, 14.78], [-0.04, 1.78, 15.46], [-17.98, 4.59, 15.43], [-17.19, 2.71, 15.99], [-16.14, 5.51, 15.99], [-18.82, 4.56, 17.36], [-19.73, 1.82, 17.44], [-20.49, 0.01, 18.05], [-17.92, 2.78, 17.96], [-17.25, 0.86, 18.37], [-16.13, 3.74, 18.42], [-5.15, 4.81, 31.17], [-1.73, 0.04, 31.18], [-6.52, 1.01, 30.38], [-3.1, 3.84, 30.37], [-3.71, 0.97, 30.12], [-7.13, 3.88, 30.12], [-5.11, 2.81, 29.38], [-1.68, 2.04, 29.38], [-3.44, 4.88, 28.25], [-6.86, 5.64, 28.26], [-4.84, 1.02, 27.39], [-1.41, 3.85, 27.39], [-1.98, 1.05, 27.1], [-5.4, 3.82, 27.09], [-3.36, 2.86, 26.22], [-6.79, 2.01, 26.22], [-1.68, 4.86, 25.17], [-5.1, 0.01, 25.17], [-3.06, 1.0, 24.29], [-6.49, 3.86, 24.31], [-7.05, 1.03, 24.02], [-3.65, 3.83, 24.04], [-1.61, 2.84, 23.16], [-5.02, 2.04, 23.14], [-6.81, 4.84, 22.04], [-3.36, 0.02, 22.01], [-8.18, 1.03, 21.28], [-4.76, 3.79, 21.25], [-5.34, 0.99, 21.0], [-1.93, 3.9, 21.06], [-6.82, 2.83, 20.25], [-3.3, 2.08, 20.1], [-18.84, 4.81, 31.17], [-15.42, 0.04, 31.18], [-20.21, 1.01, 30.38], [-16.78, 3.84, 30.37], [-17.4, 0.97, 30.12], [-0.29, 3.88, 30.12], [-18.79, 2.81, 29.38], [-15.37, 2.04, 29.38], [-17.12, 4.88, 28.25], [-0.01, 5.64, 28.26], [-18.52, 1.02, 27.39], [-15.09, 3.85, 27.39], [-15.67, 1.05, 27.1], [-19.09, 3.82, 27.09], [-17.04, 2.86, 26.22], [-20.48, 2.01, 26.22], [-15.36, 4.87, 25.19], [-18.79, 0.02, 25.18], [-16.75, 1.02, 24.31], [-20.17, 3.87, 24.31], [-0.21, 1.04, 24.03], [-17.32, 3.85, 24.08], [-15.27, 2.84, 23.21], [-18.71, 2.06, 23.16], [-20.45, 4.9, 22.03], [-17.01, 0.03, 22.05], [-1.29, 1.11, 21.32], [-18.39, 3.8, 21.38], [-18.99, 1.02, 21.0], [-15.55, 3.9, 21.1], [-20.34, 2.85, 20.2], [-16.92, 2.11, 20.25], [-11.99, 4.81, 31.17], [-8.57, 0.04, 31.18], [-13.37, 1.01, 30.38], [-9.94, 3.84, 30.37], [-10.55, 0.97, 30.12], [-13.97, 3.88, 30.12], [-11.95, 2.81, 29.38], [-8.53, 2.04, 29.38], [-10.28, 4.88, 28.25], [-13.7, 5.64, 28.26], [-11.68, 1.02, 27.39], [-8.25, 3.85, 27.39], [-8.83, 1.05, 27.1], [-12.24, 3.82, 27.09], [-10.2, 2.86, 26.22], [-13.63, 2.01, 26.22], [-8.51, 4.85, 25.19], [-11.93, 0.02, 25.2], [-9.88, 1.01, 24.37], [-13.31, 3.87, 24.37], [-13.89, 1.03, 24.08], [-10.46, 3.86, 24.05], [-8.46, 2.8, 23.16], [-11.85, 2.07, 23.25], [-13.6, 4.87, 22.09], [-10.2, 0.02, 22.1], [-14.98, 1.12, 21.35], [-11.6, 3.81, 21.4], [-12.19, 1.02, 21.2], [-8.85, 3.82, 21.05], [-13.5, 2.84, 20.14], [-10.14, 1.9, 20.03]], "relaxed_positions_A": [[-13.58, 0.34, 7.22], [-14.65, 3.16, 7.22], [-15.4, 1.28, 7.58], [-12.83, 4.11, 7.58], [-12.01, 2.33, 8.26], [-11.09, 5.15, 8.26], [-13.58, 4.25, 9.62], [-14.65, 1.42, 9.62], [-15.39, 5.21, 10.22], [-12.84, 2.39, 10.22], [-12.03, 0.57, 10.89], [-11.06, 3.39, 10.89], [-13.63, 2.49, 12.17], [-14.6, 5.32, 12.17], [-15.4, 3.48, 12.83], [-12.83, 0.66, 12.83], [-12.03, 4.47, 13.49], [-11.06, 1.65, 13.49], [-13.57, 0.74, 14.8], [-14.53, 3.54, 14.77], [-15.36, 1.72, 15.42], [-12.78, 4.56, 15.47], [-12.0, 2.75, 16.19], [-10.99, 5.53, 16.1], [-13.63, 4.67, 17.41], [-14.55, 1.76, 17.37], [-15.41, 5.64, 17.99], [-12.9, 2.89, 18.19], [-11.98, 0.97, 18.51], [-10.97, 3.81, 18.68], [-8.45, 0.34, 7.22], [-9.51, 3.16, 7.22], [-10.27, 1.28, 7.58], [-7.7, 4.11, 7.58], [-6.87, 2.33, 8.26], [-5.95, 5.15, 8.26], [-8.45, 4.25, 9.62], [-9.51, 1.42, 9.62], [-10.26, 5.21, 10.22], [-7.71, 2.39, 10.22], [-6.9, 0.57, 10.89], [-5.93, 3.39, 10.89], [-8.5, 2.49, 12.17], [-9.47, 5.32, 12.17], [-10.27, 3.48, 12.83], [-7.7, 0.66, 12.83], [-6.9, 4.47, 13.49], [-5.93, 1.65, 13.49], [-8.5, 0.74, 14.79], [-9.46, 3.54, 14.79], [-10.27, 1.73, 15.46], [-7.71, 4.56, 15.46], [-6.9, 2.72, 16.1], [-5.95, 5.56, 16.1], [-8.49, 4.59, 17.44], [-9.35, 1.78, 17.46], [-10.2, 5.64, 18.11], [-7.59, 2.81, 18.1], [-6.89, 0.9, 18.67], [-5.74, 3.85, 18.47], [-3.32, 0.34, 7.22], [-4.38, 3.16, 7.22], [-5.14, 1.28, 7.58], [-2.57, 4.11, 7.58], [-1.74, 2.33, 8.26], [-0.82, 5.15, 8.26], [-3.31, 4.25, 9.62], [-4.38, 1.42, 9.62], [-5.13, 5.21, 10.22], [-2.57, 2.39, 10.22], [-1.77, 0.57, 10.89], [-0.79, 3.39, 10.89], [-3.36, 2.49, 12.17], [-4.33, 5.32, 12.17], [-5.13, 3.48, 12.83], [-2.57, 0.66, 12.83], [-1.77, 4.47, 13.49], [-0.8, 1.65, 13.49], [-3.39, 0.72, 14.76], [-4.35, 3.57, 14.79], [-5.14, 1.73, 15.43], [-2.55, 4.55, 15.43], [-1.82, 2.71, 16.09], [-0.8, 5.58, 16.07], [-3.36, 4.69, 17.38], [-4.27, 1.79, 17.36], [-5.09, 0.08, 18.08], [-2.66, 2.88, 18.15], [-1.76, 0.99, 18.57], [-0.82, 3.84, 18.43], [-18.71, 0.34, 7.22], [-19.78, 3.16, 7.22], [-0.0, 1.28, 7.58], [-17.96, 4.11, 7.58], [-17.14, 2.33, 8.26], [-16.22, 5.15, 8.26], [-18.71, 4.25, 9.62], [-19.78, 1.42, 9.62], [-20.52, 5.21, 10.22], [-17.97, 2.39, 10.22], [-17.17, 0.57, 10.89], [-16.19, 3.39, 10.89], [-18.76, 2.49, 12.17], [-19.73, 5.32, 12.17], [0.0, 3.48, 12.83], [-17.96, 0.66, 12.83], [-17.17, 4.47, 13.49], [-16.2, 1.65, 13.49], [-18.79, 0.74, 14.78], [-19.74, 3.57, 14.77], [-0.02, 1.77, 15.45], [-17.97, 4.58, 15.44], [-17.15, 2.72, 16.0], [-16.15, 5.51, 16.0], [-18.84, 4.53, 17.36], [-19.75, 1.82, 17.46], [-20.49, 0.0, 18.07], [-17.93, 2.74, 17.95], [-17.28, 0.83, 18.41], [-16.19, 3.77, 18.46], [-5.17, 4.83, 31.22], [-1.75, 0.06, 31.23], [-6.55, 1.03, 30.42], [-3.12, 3.85, 30.41], [-3.74, 0.98, 30.16], [-7.16, 3.9, 30.16], [-5.13, 2.83, 29.42], [-1.71, 2.05, 29.43], [-3.46, 4.89, 28.3], [-6.88, 5.65, 28.3], [-4.86, 1.03, 27.44], [-1.43, 3.86, 27.43], [-2.01, 1.06, 27.15], [-5.43, 3.83, 27.14], [-3.38, 2.88, 26.26], [-6.82, 2.03, 26.27], [-1.67, 4.87, 25.2], [-5.09, 0.02, 25.2], [-3.07, 0.99, 24.3], [-6.5, 3.89, 24.29], [-7.05, 1.05, 24.08], [-3.65, 3.83, 24.08], [-1.61, 2.83, 23.18], [-5.04, 2.05, 23.15], [-6.8, 4.85, 22.02], [-3.34, 0.02, 22.0], [-8.18, 1.02, 21.28], [-4.76, 3.8, 21.26], [-5.33, 1.01, 21.03], [-1.92, 3.89, 21.09], [-6.84, 2.83, 20.23], [-3.3, 2.1, 20.1], [-18.86, 4.83, 31.22], [-15.44, 0.06, 31.23], [-20.24, 1.03, 30.42], [-16.81, 3.85, 30.41], [-17.42, 0.98, 30.16], [-0.31, 3.9, 30.16], [-18.82, 2.83, 29.42], [-15.4, 2.05, 29.43], [-17.15, 4.89, 28.3], [-0.04, 5.65, 28.3], [-18.55, 1.03, 27.44], [-15.12, 3.86, 27.43], [-15.7, 1.06, 27.15], [-19.11, 3.83, 27.14], [-17.07, 2.88, 26.26], [-20.5, 2.03, 26.27], [-15.36, 4.89, 25.24], [-18.79, 0.03, 25.21], [-16.75, 1.02, 24.34], [-20.17, 3.89, 24.3], [-0.22, 1.06, 24.08], [-17.31, 3.85, 24.11], [-15.27, 2.84, 23.23], [-18.71, 2.07, 23.19], [-20.44, 4.89, 22.02], [-16.98, 0.05, 22.06], [-1.28, 1.1, 21.35], [-18.37, 3.82, 21.4], [-18.97, 1.02, 21.05], [-15.54, 3.92, 21.13], [-20.31, 2.82, 20.19], [-16.9, 2.13, 20.25], [-12.02, 4.83, 31.22], [-8.6, 0.06, 31.23], [-13.39, 1.03, 30.42], [-9.97, 3.85, 30.41], [-10.58, 0.98, 30.16], [-14.0, 3.9, 30.16], [-11.98, 2.83, 29.42], [-8.55, 2.05, 29.43], [-10.31, 4.89, 28.3], [-13.73, 5.65, 28.3], [-11.7, 1.03, 27.44], [-8.27, 3.86, 27.43], [-8.85, 1.06, 27.15], [-12.27, 3.83, 27.14], [-10.23, 2.88, 26.26], [-13.66, 2.03, 26.27], [-8.49, 4.87, 25.22], [-11.92, 0.03, 25.24], [-9.88, 1.03, 24.39], [-13.32, 3.89, 24.4], [-13.88, 1.04, 24.12], [-10.46, 3.88, 24.1], [-8.48, 2.79, 23.17], [-11.86, 2.1, 23.27], [-13.59, 4.88, 22.12], [-10.19, 0.02, 22.11], [-14.96, 1.15, 21.38], [-11.61, 3.8, 21.42], [-12.18, 1.02, 21.24], [-8.86, 3.82, 21.07], [-13.49, 2.84, 20.16], [-10.15, 1.9, 20.02]], "largest_force_eV_per_A": 0.019}, "run_times": ["structure search with the learned potential PET-MAD and D3 (216 atoms): 304 s on 16 vCPUs (AMD EPYC).", "r²SCAN+rVV10 relaxation of a slab in our DFT code, 3 runs (96 to 216 atoms): 239 to 1,424 s each on 16 vCPUs (AMD EPYC, Intel Xeon).", "r²SCAN+rVV10 single point of a slab in our DFT code, 3 runs (96 to 216 atoms): 59 to 879 s each on 16 vCPUs (AMD EPYC, Intel Xeon)."]}